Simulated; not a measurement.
{"formula": "Y2Ti2O7", "space_group": "Fd-3m", "property": "lattice thermal conductivity", "of": {"temperature_K": 300}, "method": {"name": "the phonons' Boltzmann equation with three-phonon, four-phonon and isotope scattering, and wave-like tunnelling between branches, on forces from r²SCAN", "program": "The DFT code, phono3py 4.13 and FourPhonon 1.3, with our own scripts for the force constants", "known_error": "In our tests near 300 K, some in PBEsol, crystals that were too anharmonic for this method or had imaginary modes came out at 0.3 to 4 times the measured value."}, "notes": ["Wavevectors q are in the reciprocal axes of the conventional cell.", "The remaining notes are on the crystal's structure and ground state.", "A real form can lie above another if it is made at high pressure or temperature. DFT can also misrank two forms, as r²SCAN puts rutile above anatase, and hcp Co above bcc.", "In a wide-gap oxide of Ti, V, Nb, Ta, Mo or W, the gap in r²SCAN is typically 0 to 15% below the measured edge of absorption, by our tests."], "caution": "Some of these results are doubtful; see the notes after them.", "values": {"conductivity_W_per_m_K": null}, "structure": {"origin_choice": 2, "cell": {"a": 10.095}, "sites": [["Y", "16c", 0, 0, 0], ["Ti", "16d", 0.5, 0.5, 0.5], ["O", "8a", 0.125, 0.125, 0.125], ["O", "48f", 0.4204, 0.125, 0.125]], "relaxed_in": "r²SCAN", "starting_structure": "a measured one from the Crystallography Open Database"}, "measured": ["The measured thermal conductivity of the lattice is 2.8 W/(m K), at room temperature, on a single crystal (Johnson et al., Journal of Solid State Chemistry, 2009).", "Defects scatter too, so a real sample's value tends to lie below a perfect crystal's."], "ground_state": {"method": "r²SCAN", "program": "dft", "energy_above_hull_meV_per_atom": 9, "magnetic_order": "none"}, "notes_on_the_results": {"notes": ["The conductivity isn't settled, since at 300 K the calculated widths of its phonons are on average 17.6% of their frequencies, counting none as over 100%, and we trust this perturbation theory only up to 8%. The fitted force constants give no imaginary phonon.", "The solution itself came to 1.85 W/(m K), as a mean over directions. That and the figures below may be far off, and count as no values. In our tests, crystals that were too anharmonic mostly came out at 0.4 to 0.9 times their measured conductivities, but CuI at 4 times. The force constants were fitted to the forces in 32 randomly displaced supercells, with Born charges found by perturbation theory with r²SCAN.", "The heat capacity is 2.75 MJ/(m³ K). In displacements as large as classical thermal motion's, the cubic forces are 13% of the harmonic ones. The strongest bonds set that figure, which says little of a loosely held atom. Over all the modes, most of which carry little heat, the phonons' widths are on average 17.6% of their frequencies. Four-phonon collisions make 28% of the scattering of those that carry the heat.", "Half of the heat is carried by phonons below 141 cm⁻¹, and nine tenths below 414, in a spectrum that reaches 807. Half is carried by free paths of over 0.65 nm, in modes that hold 4.4% of the heat capacity. Half is carried by phonons that are faster than 3.3 km/s, and half by those that live longer than 0.19 ps. These medians follow whichever modes still carry the heat, so more scattering can raise them.", "By frequency, in steps of 50 cm⁻¹ from zero, the shares of the heat are 10, 21, 20, 12, 7, 5, 7, 5, 5 and 3%, with 4% above 500. By branch, counted from the lowest at each wavevector, the first 6 carry 5, 6, 3, 2, 3 and 11%, and the other 60 together 70%.", "These are the 8 modes with the largest shares of the heat on this mesh of 343 wavevectors, each with its number of equivalent wavevectors, its frequency, speed and lifetime, and their joint share: branch 6 at q = (1/7, 1/7, 1/7), ×8, 65 cm⁻¹, 7.1 km/s, 1.1 ps, 7.1%; branch 1 at q = (1/7, 1/7, 1/7), ×8, 37 cm⁻¹, 4.0 km/s, 2.0 ps, 3.8%; branch 2 at q = (1/7, 1/7, 1/7), ×8, 37 cm⁻¹, 4.0 km/s, 2.0 ps, 3.8%; branch 6 at q = (2/7, 0, 0), ×6, 75 cm⁻¹, 6.5 km/s, 0.94 ps, 3.4%; branch 11 at q = (3/7, 1/7, 1/7), ×24, 119 cm⁻¹, 6.8 km/s, 0.17 ps, 1.8%; branch 10 at q = (3/7, 3/7, 1/7), ×24, 127 cm⁻¹, 6.0 km/s, 0.20 ps, 1.6%; branch 3 at q = (2/7, 2/7, 0), ×12, 56 cm⁻¹, 3.4 km/s, 0.95 ps, 1.5%; branch 10 at q = (4/7, 2/7, 2/7), ×24, 125 cm⁻¹, 6.3 km/s, 0.16 ps, 1.4%. The modes nearest Γ also stand for the longer waves that the mesh misses, so their shares, and those of the lowest frequencies, depend on the mesh. The four-phonon rates are sampled at random, so the lifetime and share of a mode that is scattered mostly that way can be far off.", "It would be 17% higher without four-phonon scattering, the same with one isotope of each element, and 1% higher by relaxation times. Tunnelling between modes gives 70% of it, or 1.3 W/(m K), which is left out of the shares of the heat above. Tunnelling isn't calculated again for any figure in grains, with one isotope or without four-phonon scattering. Our own correction for the longest sound waves, which phono3py's mesh samples poorly, gives 3% of the conductivity. In grains of 100 nm, whose walls scatter every phonon, it is 1.83 W/(m K), or 99% as much.", "At 300 K its phonons are strongly damped. Heat then also shifts their frequencies, which is left out, and can change the value by a third or more.", "A separate calculation of its harmonic spectrum, by frozen waves, found no imaginary mode at its own wavevectors.", "The remaining notes are on the crystal's structure and ground state.", "The crystal lies 9 meV per atom above another structure of this formula, one built by analogy with a form of Nd₂Ti₂O₇, in space group P2_1."]}, "run_times": {"this_property": ["Drawing of randomly displaced supercells: 1 s on 4 vCPUs (AMD EPYC).", "r²SCAN single point, 33 runs: from 25 s (66 atoms, 4 k-points) to 6.6 min (110 atoms, 4 k-points) on 4 vCPUs, summing to 46 min.", "r²SCAN single point (110 atoms, 2×2×2 k-mesh): 5 s on one H100 GPU.", "r²SCAN single point, 2 runs: 14 s (88 atoms, 4 k-points) and 43 s (110 atoms, 2×2×2 k-mesh) on 16 vCPUs.", "r²SCAN DFPT permittivity and Born charges with their ground state (22 atoms, 4×4×4 k-mesh, 6×6×6 k-mesh for the field's response in a reduced basis): 2.3 min on 16 vCPUs (Intel Xeon).", "phono3py and FourPhonon, phonon Boltzmann transport with three-phonon scattering and randomly sampled four-phonon processes, after a fit of force constants to given forces (22 atoms, 343 three-phonon q-points): 69 s on 16 vCPUs (AMD EPYC).", "Together these used 4.3 vCPU-hours and 5 s of an H100."]}}